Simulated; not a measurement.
{"material": "amorphous SiO₂/largely crystalline HfO₂ with an oxide layer of 50% Lu and 50% Pm", "family": "dipole layers between amorphous silica and largely crystalline hafnia", "design": {"dopant": "Lu", "codopant": "Pm", "share": 50}, "added_cations_1e14_per_cm2": {"Lu": 3.63, "Pm": 3.63}, "method": "Learned potentials made this structure. NEP89 quenched the two films, and PET-MAD relaxed them, and then, with every mass set to 25 u, melted the middle of the stack at 5000 K, held it at 3200 K for 4.5 ps, cooled it to 1400 K in 9 ps and then to 100 K, and relaxed it. r²SCAN in our DFT code at 500 eV (PAW, Γ point, dipole correction) then relaxed it for up to 12 steps, towards 0.12 eV/Å. Atoms tagged 0 stayed where the potentials put them, and those tagged 2 moved as one body. The undoped stacks' and crystalline oxides' values were calculated beforehand in our DFT code, with the same PAW files. A threshold shift is the vacuum step of a blank, which is the same stack with a layer of HfO₂, less this stack's. The learned potential is poor for open 4f shells, so it melted La in place of Pm, and only the DFT relaxation tells the two apart. There Pm is trivalent, with its 4f electrons held in the core, so their levels are left out of the gap.", "check_against_measurements": "This method missed its check: for six elements, differences between mean shifts were 0.32 V off, where 0.25 was allowed and predicting no change gives 0.44. That supports a large change's direction, and not its size. The other quantities are unchecked. No measured shift was compared for Lu. No measured shift was compared for Pm.", "limits": "There is no silicon channel, gate metal or fixed charge, and the layer was put at the interface by hand. The potentials have no explicit long-range electrostatics. PET-MAD's energies favour large dipoles more than r²SCAN's do, so it probably exaggerates differences between layers. The slab's free faces can set its gap. The melt's height is fixed by an assumed volume for each oxide, which the added thickness mostly repeats.", "note": "This is one small glass. Its step scatters from glass to glass by 0.6 to 1.2 V, depending on the layer, so only the mean of many is a prediction. A state's shares are as our DFT code divides it among the atoms, and another division would give other shares.", "caution": "Some of these results are doubtful; see the notes after them.", "zero_of_the_shifts": "The blank only adds HfO₂ to HfO₂, which should shift nothing, yet its vacuum step lies 0.26 ± 0.05 V from that of the stack with no layer, for an unknown cause. So the zero of these shifts is unsure by about that much, and those from the blank were mostly more negative than the measured ones.", "threshold_shift_of_all_cells_V": {"mean": -0.48, "standard_error": 0.073, "cells": 127, "mean_from_the_stack_with_no_layer": -0.215}, "r2SCAN": {"vacuum_step_hafnia_less_silica_eV": -0.777, "slab_gap_eV": 4.072, "highest_filled_state_shares": {"O": 0.95, "Si": 0.0, "Hf": 0.04, "Lu": 0.0, "Pm": 0.0}, "lowest_empty_state_shares": {"O": 0.42, "Si": 0.01, "Hf": 0.09, "Lu": 0.27, "Pm": 0.2}, "threshold_shift_V": 0.23, "largest_force_left_eV_per_angstrom": 0.118, "dopants": {"Lu": {"effective_coordination_number": 4.93, "oxygen_bond_angstrom": 2.179, "share_of_its_oxygens_on_Si": 0.53, "share_of_its_oxygens_on_Hf": 0.58}, "Pm": {"effective_coordination_number": 4.93, "oxygen_bond_angstrom": 2.369, "share_of_its_oxygens_on_Si": 0.55, "share_of_its_oxygens_on_Hf": 0.45}}, "Si_O_Si_bridges": 40, "oxygens_on_one_Si": 16, "O_O_bonds": 0}, "structure_from_the_learned_potentials": {"cell_angstrom": [10.5, 10.5, 29.0], "elements": "O O Si Si O O O O O Si O O O Si Si Si O O Si O Si O O Si O Si O Si O O O O O O O Si Si O Si O Si Si Si O O O Si Si O Si O O O O Si O O Si O O O O O O Si O O O O O Si O Hf O O O O Hf Hf Hf O O O O O Hf O Hf O Hf O O O O Hf Hf O O Hf O O O Hf Hf Hf O O O O Hf O O Hf O O Hf Hf O O O O O O O O Hf O Hf O O O O Hf O O O Hf Hf O Hf O O Hf O O O O O O O Lu Pm Pm O O O O Lu Lu O O Pm Lu Pm", "tags": "01011100010100111110101100111011011000000010000101000001101110110101001122121222111121212111222212121112122211222112112212211112111212212221121211111111111111111111", "positions_angstrom": [[4.548, 9.423, 6.146], [9.847, 3.553, 9.18], [1.286, 8.733, 8.755], [0.392, 2.402, 9.689], [9.891, 10.274, 12.952], [3.894, 1.341, 10.731], [8.358, 1.677, 8.316], [8.595, 7.397, 7.609], [8.01, 4.345, 7.421], [4.196, 5.434, 9.928], [7.079, 8.586, 5.656], [8.47, 1.831, 13.892], [4.397, 6.359, 8.533], [4.321, 5.8, 7.036], [3.754, 9.065, 13.903], [4.453, 1.058, 12.282], [6.358, 6.59, 13.321], [7.638, 7.643, 15.232], [9.004, 5.842, 11.545], [0.946, 1.65, 8.298], [9.337, 7.574, 9.071], [2.76, 8.645, 8.067], [6.046, 1.493, 9.588], [1.564, 4.696, 11.416], [8.089, 6.135, 5.43], [7.242, 4.876, 6.076], [3.027, 7.696, 13.531], [4.545, 2.244, 9.554], [4.345, 10.38, 17.262], [6.336, 0.711, 5.174], [4.976, 8.878, 14.908], [2.661, 5.519, 10.489], [6.229, 2.314, 7.213], [5.939, 1.538, 12.611], [0.009, 5.211, 11.579], [0.662, 1.818, 6.687], [0.393, 9.435, 6.08], [3.767, 2.085, 8.148], [6.037, 2.273, 5.616], [2.039, 2.406, 6.111], [8.977, 3.139, 7.885], [6.831, 1.205, 8.214], [1.825, 0.715, 15.35], [0.237, 0.528, 5.781], [6.647, 10.227, 7.593], [4.456, 2.57, 5.475], [3.451, 2.866, 6.73], [7.626, 7.646, 13.578], [1.895, 8.942, 5.638], [9.516, 0.659, 14.273], [9.952, 2.892, 6.602], [6.951, 3.549, 5.104], [3.434, 4.455, 7.012], [9.718, 8.455, 5.487], [8.378, 7.651, 6.022], [1.489, 3.221, 10.633], [4.616, 3.841, 9.783], [3.227, 8.516, 6.493], [7.687, 4.864, 11.827], [8.996, 10.207, 15.487], [6.155, 1.173, 15.472], [3.613, 6.975, 6.166], [2.113, 4.731, 12.958], [5.27, 5.913, 11.05], [6.135, 9.835, 6.095], [8.773, 6.399, 10.056], [0.512, 7.299, 8.931], [8.91, 8.951, 9.82], [0.296, 9.447, 7.693], [5.799, 5.492, 6.47], [6.167, 5.34, 12.277], [1.484, 9.457, 10.162], [1.48, 0.152, 22.366], [5.315, 8.906, 21.887], [9.278, 7.074, 20.139], [0.112, 0.156, 23.839], [1.346, 7.07, 20.217], [9.317, 1.902, 23.466], [1.48, 7.152, 22.365], [9.317, 8.9, 23.469], [3.338, 6.665, 16.467], [6.28, 2.154, 18.079], [6.566, 8.687, 17.96], [8.897, 6.924, 12.784], [5.36, 7.155, 23.845], [7.876, 7.19, 18.638], [8.172, 0.152, 23.895], [5.313, 5.416, 19.689], [2.592, 1.902, 22.083], [10.223, 5.212, 19.781], [6.342, 5.839, 18.004], [0.314, 2.826, 17.775], [0.113, 7.155, 23.84], [8.172, 3.652, 23.893], [4.065, 8.9, 23.47], [6.729, 7.152, 22.371], [8.92, 0.992, 19.171], [0.065, 5.408, 21.882], [2.655, 0.004, 18.394], [7.84, 1.902, 22.083], [4.153, 9.959, 12.544], [3.114, 2.011, 18.304], [6.682, 2.721, 14.295], [1.48, 3.652, 22.366], [5.428, 9.019, 19.725], [8.172, 7.151, 23.896], [5.361, 0.154, 23.844], [7.841, 5.403, 22.082], [1.874, 4.319, 15.802], [7.31, 1.995, 19.695], [7.843, 8.901, 22.083], [5.361, 3.654, 23.845], [4.064, 5.401, 23.471], [1.058, 5.47, 18.154], [6.422, 3.804, 20.267], [4.065, 1.901, 23.472], [4.799, 1.801, 16.898], [4.218, 7.268, 19.467], [0.066, 8.906, 21.883], [5.314, 5.407, 21.888], [1.033, 0.138, 19.938], [0.112, 3.653, 23.838], [2.92, 3.653, 23.893], [6.59, 7.173, 20.245], [1.237, 3.709, 20.15], [10.487, 2.032, 19.663], [3.635, 4.846, 18.684], [6.73, 0.151, 22.372], [3.731, 9.928, 19.863], [9.081, 3.499, 19.959], [2.42, 10.001, 14.426], [2.92, 0.152, 23.894], [2.65, 6.792, 18.358], [0.065, 1.907, 21.881], [2.594, 8.902, 22.079], [6.571, 0.152, 20.264], [9.316, 5.402, 23.468], [6.728, 3.652, 22.371], [5.314, 1.907, 21.887], [2.095, 3.706, 17.782], [7.6, 4.277, 15.217], [2.919, 7.152, 23.893], [0.141, 8.628, 19.764], [2.592, 5.402, 22.081], [4.943, 3.533, 15.653], [3.226, 1.798, 13.037], [0.52, 1.356, 14.58], [1.273, 0.034, 16.696], [1.57, 8.574, 18.174], [8.981, 5.592, 18.05], [10.406, 8.826, 16.418], [1.467, 0.229, 11.894], [8.207, 10.444, 11.316], [0.219, 6.903, 15.557], [7.35, 9.097, 12.984], [5.453, 4.188, 13.181], [10.241, 1.327, 10.686], [3.262, 3.444, 14.27], [2.039, 6.344, 14.775], [2.906, 1.842, 15.698], [9.344, 8.615, 18.159], [9.747, 4.718, 16.164], [6.646, 9.587, 15.952], [5.761, 5.877, 15.797]]}, "structure_after_r2SCAN": {"cell_angstrom": [10.5, 10.5, 29.0], "elements": "O O Si Si O O O O O Si O O O Si Si Si O O Si O Si O O Si O Si O Si O O O O O O O Si Si O Si O Si Si Si O O O Si Si O Si O O O O Si O O Si O O O O O O Si O O O O O Si O Hf O O O O Hf Hf Hf O O O O O Hf O Hf O Hf O O O O Hf Hf O O Hf O O O Hf Hf Hf O O O O Hf O O Hf O O Hf Hf O O O O O O O O Hf O Hf O O O O Hf O O O Hf Hf O Hf O O Hf O O O O O O O Lu Pm Pm O O O O Lu Lu O O Pm Lu Pm", "tags": "01011100010100111110101100111011011000000010000101000001101110110101001122121222111121212111222212121112122211222112112212211112111212212221121211111111111111111111", "positions_angstrom": [[4.548, 9.423, 6.146], [9.849, 3.528, 9.191], [1.286, 8.733, 8.755], [0.393, 2.369, 9.682], [10.179, 10.056, 12.789], [3.92, 1.229, 10.6], [8.358, 1.677, 8.316], [8.595, 7.397, 7.609], [8.01, 4.345, 7.421], [4.246, 5.42, 9.9], [7.079, 8.586, 5.656], [8.695, 1.578, 13.529], [4.397, 6.359, 8.533], [4.321, 5.8, 7.036], [3.915, 8.915, 13.638], [4.612, 0.895, 12.085], [6.518, 6.471, 13.21], [7.828, 7.395, 15.144], [9.116, 5.725, 11.433], [0.946, 1.65, 8.298], [9.346, 7.557, 9.065], [2.76, 8.645, 8.067], [6.076, 1.533, 9.577], [1.663, 4.611, 11.322], [8.089, 6.135, 5.43], [7.242, 4.876, 6.076], [3.251, 7.524, 13.256], [4.57, 2.233, 9.521], [4.736, 10.235, 17.059], [6.336, 0.711, 5.174], [5.121, 8.824, 14.663], [2.702, 5.493, 10.409], [6.229, 2.314, 7.213], [6.118, 1.361, 12.364], [0.117, 5.106, 11.501], [0.662, 1.818, 6.687], [0.393, 9.435, 6.08], [3.767, 2.085, 8.148], [6.037, 2.273, 5.616], [2.039, 2.406, 6.111], [8.977, 3.139, 7.885], [6.831, 1.205, 8.214], [2.082, 0.607, 15.095], [0.237, 0.528, 5.781], [6.647, 10.227, 7.593], [4.456, 2.57, 5.475], [3.451, 2.866, 6.73], [7.809, 7.496, 13.503], [1.895, 8.942, 5.638], [9.792, 0.504, 14.06], [9.952, 2.892, 6.602], [6.951, 3.549, 5.104], [3.434, 4.455, 7.012], [9.718, 8.455, 5.487], [8.378, 7.651, 6.022], [1.574, 3.136, 10.562], [4.645, 3.82, 9.784], [3.227, 8.516, 6.493], [7.804, 4.732, 11.7], [9.293, 10.1, 15.298], [6.455, 1.057, 15.195], [3.613, 6.975, 6.166], [2.283, 4.577, 12.825], [5.362, 5.884, 10.985], [6.135, 9.835, 6.095], [8.83, 6.304, 9.973], [0.512, 7.299, 8.931], [8.894, 8.896, 9.847], [0.296, 9.447, 7.693], [5.799, 5.492, 6.47], [6.299, 5.245, 12.141], [1.502, 9.449, 10.151], [1.81, 0.042, 22.008], [5.644, 8.796, 21.529], [9.598, 6.968, 19.8], [0.441, 0.046, 23.481], [1.683, 6.961, 19.869], [9.646, 1.792, 23.109], [1.809, 7.042, 22.007], [9.646, 8.791, 23.111], [3.733, 6.45, 16.134], [6.642, 2.078, 17.743], [6.899, 8.586, 17.654], [9.035, 6.81, 12.658], [5.69, 7.045, 23.487], [8.196, 7.083, 18.28], [8.501, 0.042, 23.537], [5.64, 5.322, 19.369], [2.921, 1.792, 21.725], [10.522, 5.103, 19.446], [6.659, 5.727, 17.677], [0.566, 2.773, 17.441], [0.442, 7.045, 23.482], [8.501, 3.543, 23.536], [4.394, 8.791, 23.112], [7.058, 7.042, 22.013], [9.232, 0.866, 18.813], [0.394, 5.298, 21.524], [2.991, -0.122, 18.117], [8.169, 1.793, 21.725], [4.293, 9.805, 12.281], [3.432, 1.885, 18.016], [6.973, 2.59, 14.039], [1.809, 3.542, 22.008], [5.734, 8.934, 19.37], [8.501, 7.042, 23.538], [5.69, 0.044, 23.486], [8.17, 5.293, 21.724], [2.17, 4.158, 15.569], [7.638, 1.89, 19.37], [8.172, 8.792, 21.725], [5.69, 3.544, 23.487], [4.393, 5.292, 23.113], [1.362, 5.386, 17.836], [6.746, 3.705, 19.912], [4.394, 1.791, 23.114], [5.125, 1.673, 16.647], [4.541, 7.178, 19.108], [0.395, 8.797, 21.525], [5.643, 5.297, 21.53], [1.354, 0.018, 19.601], [0.441, 3.544, 23.48], [3.249, 3.543, 23.536], [6.919, 7.07, 19.891], [1.577, 3.586, 19.759], [10.777, 1.9, 19.313], [3.951, 4.737, 18.402], [7.059, 0.041, 22.014], [4.029, 9.832, 19.608], [9.407, 3.368, 19.679], [2.549, 9.832, 14.157], [3.249, 0.042, 23.536], [2.985, 6.674, 18.016], [0.394, 1.797, 21.523], [2.923, 8.793, 21.721], [6.889, 0.05, 19.912], [9.646, 5.292, 23.11], [7.058, 3.543, 22.013], [5.643, 1.798, 21.529], [2.396, 3.591, 17.579], [7.96, 4.061, 14.952], [3.248, 7.042, 23.535], [0.475, 8.502, 19.418], [2.921, 5.293, 21.723], [5.252, 3.416, 15.455], [3.416, 1.642, 12.883], [0.78, 1.268, 14.307], [1.53, -0.012, 16.462], [1.931, 8.453, 17.807], [9.269, 5.423, 17.766], [10.764, 8.694, 16.101], [1.621, 0.283, 11.788], [8.388, 10.376, 11.392], [0.49, 6.71, 15.315], [7.562, 9.019, 13.088], [5.612, 4.058, 13.015], [10.284, 1.3, 10.706], [3.568, 3.318, 14.071], [2.31, 6.174, 14.528], [3.244, 1.652, 15.425], [9.697, 8.472, 17.817], [10.111, 4.559, 15.958], [6.868, 9.448, 15.635], [6.058, 5.641, 15.567]]}, "notes_on_the_results": {"known_limit": "Where our DFT code holds a lanthanide's 4f shell in the core, it uses pslibrary's PAW files with an added f projector. That projector was set by agreement with VASP, so a repeat in VASP isn't wholly independent. "}, "run_times": ["melt and quench of 2 cells with the learned potential PET-MAD, 64 runs (164 atoms): 2,799 to 5,466 s each on 4 vCPUs (AMD EPYC, Intel Xeon).", "r²SCAN relaxation in our DFT code, 128 runs (164 atoms): 192 to 1,588 s each on 16 vCPUs (AMD EPYC, Intel Xeon).", "HSE06 single point in our DFT code, 4 runs (164 atoms): 889 to 1,066 s each on 16 vCPUs (Intel Xeon)."]}